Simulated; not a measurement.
{"formula": "GdYO2Br2", "space_group": "P4mm", "property": "band gap", "method": {"name": "HSE06, without phonons or spin–orbit coupling", "program": "dft", "known_error": "In our tests on crystals other than halides to which it gave 4 to 6 eV, HSE06 missed 14 measured band gaps by 0.4 eV on average, nearly always too narrow, and 28 edges of absorption by as much, either way."}, "notes": ["Whether the gap is direct is judged in the zone of the magnetic cell, which is twice as large as the crystal's primitive cell and folds its bands.", "HSE06 with spin–orbit coupling isn't set up here for magnets.", "The remaining notes are on the crystal's structure and ground state.", "r²SCAN+rVV10 can choose the wrong magnetic order, or give one to a crystal that really has none."], "values": {"band_gap_eV": 5.59, "gap_type": "direct", "least_direct_gap_eV": 5.59, "band_gap_with_spin_orbit_eV": null}, "structure": {"cell": {"a": 3.857, "c": 8.168}, "sites": [["Gd", "1a", 0, 0, 0], ["Y", "1b", 0.5, 0.5, 0.2802], ["O", "2c", 0.5, 0, 0.1438], ["Br", "1a", 0, 0, 0.479], ["Br", "1b", 0.5, 0.5, 0.804]], "relaxed_in": "r²SCAN+rVV10", "starting_structure": "a calculated one from the Open Quantum Materials Database"}, "ground_state": {"method": "r²SCAN+rVV10", "program": "dft", "energy_above_hull_meV_per_atom": 1, "band_gap_eV": 4.46, "magnetic_order": "antiferromagnetic"}, "run_times": {"this_property": ["HSE06 single point with band energies (12 atoms, 32 k-points, bands at 1 k-point, spin-polarised): 37 s on 16 vCPUs (Intel Xeon)."]}}